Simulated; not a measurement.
{"formula": "Ag3Mg2PtO6", "space_group": "C2/m", "property": "lattice thermal conductivity", "of": {"temperature_K": 300}, "method": {"name": "the phonons' Boltzmann equation with three-phonon, four-phonon and isotope scattering but none by electrons, and wave-like tunnelling between branches, on forces from r²SCAN", "program": "The DFT code, phono3py 4.13 and FourPhonon 1.3, with our own scripts for the force constants", "known_error": "In our test on six metals, against the lattice's part in published calculations that have the electrons' scattering, three came within 15% and three were about 2 to 4 times too high, and four carbides and nitrides that we checked for their high values were 4 to 9 times too high."}, "notes": ["The conductivity is a mean over directions, for the perfect lattice as it is at 0 K, whether or not that survives to this temperature.", "The force constants were fitted to the forces in 118 randomly displaced supercells, without the long-range forces of Born charges, which need a gap.", "In r²SCAN the crystal has no gap, or one of under 0.1 eV. Heat that electrons carry, which is most of a good metal's, is left out, and so is their scattering of phonons. In our test, InAs, InSb and black phosphorus, whose calculated gaps are under 0.1 eV, came within 13% of their measured conductivities. Cu, TiC and θ-TaN came within 15% of the lattice's part in published calculations that have that scattering, but W was 4 times as high. Al was about 2 to 3.5 times as high as published even without it. TiN, HfN, TaC and NbC, which were checked for their high values, were 4 to 9 times as high as published lattice parts.", "The strongest bonds set the cubic forces' share, which says little of a loosely held atom.", "The carriers' medians are weighted by the heat that each mode carries, and that of the free path needn't be the product of the other two. These medians follow whichever modes still carry the heat, so more scattering can raise them.", "The carriers' speed along a direction is only its part that way, and the figures that name no direction are of the mean.", "Branches are counted from the lowest at each wavevector.", "The phonons' mesh has 810 wavevectors, and a listed mode's share of the heat is that of all its equivalent wavevectors together. The modes nearest Γ also stand for the longer waves that the mesh misses, so their shares, and those of the lowest frequencies, depend on the mesh. The four-phonon rates are sampled at random, so the lifetime and share of a mode that is scattered mostly that way can be far off.", "Tunnelling between branches is in the conductivity, and is left out of the shares of the heat and of the medians.", "The grains' walls are taken to scatter every phonon. The values by axis within one grain include tunnelling.", "The crystal is taken as perfectly ordered, and any mixing of its elements on one kind of site, as in a solid solution, would usually lower the conductivity, and greatly if their masses differ widely.", "An element's sites are numbered in the order in which the structure lists them.", "The heat capacity and the diffusivity too are the vibrations' alone.", "The supercells' electrons are smeared by 0.2 eV, which weakens any anomaly that comes from the Fermi surface.", "Wavevectors q are in the reciprocal axes of the conventional cell.", "The values leave out spin–orbit coupling."], "caution": "Some of these results are doubtful; see the notes after them.", "structure": {"cell": {"a": 5.306, "b": 9.19, "c": 6.4, "beta": 106.11}, "sites": [["Ag", "2a", 0, 0, 0], ["Ag", "4g", 0, 0.3405, 0], ["Mg", "4h", 0, 0.1666, 0.5], ["Pt", "2d", 0, 0.5, 0.5], ["O", "4i", 0.1204, 0, 0.3328], ["O", "8j", 0.1055, 0.3377, 0.3329]], "relaxed_in": "r²SCAN", "starting_structure": "a guess, made by putting other elements into another crystal's structure, and relaxing or resizing it with learned potentials"}, "values": {"conductivity_W_per_m_K": 16, "conductivity_by_axis_W_per_m_K": {"a": 12, "b": 11, "c": 23}, "principal_conductivities_W_per_m_K": [11, 12, 24], "isotopically_pure_conductivity_W_per_m_K": 16, "conductivity_in_100_nm_grains_W_per_m_K": 8.2, "conductivity_by_axis_within_one_100_nm_grain_W_per_m_K": {"a": 7.3, "b": 6.4, "c": 11}, "frequency_below_which_heat_is_carried_in_100_nm_grains_cm-1": {"50%": 98, "90%": 266}, "percent_of_heat_by_the_lowest_three_branches_in_100_nm_grains": 44, "lattice_thermal_diffusivity_mm2_per_s": 6.1, "isochoric_heat_capacity_MJ_per_m3_K": 2.58, "heat_carriers": {"median_free_path_nm": 96, "median_speed_km_per_s": 2.9, "median_lifetime_ps": 32, "percent_of_heat_capacity_that_carries_half_the_heat": 0.96}, "heat_carriers_along_the_best_direction": {"median_speed_km_per_s": 3.2, "median_lifetime_ps": 50, "percent_of_heat_capacity_that_carries_half_the_heat": 0.25}, "heat_carriers_along_the_worst_direction": {"median_speed_km_per_s": 1.8, "median_lifetime_ps": 29, "percent_of_heat_capacity_that_carries_half_the_heat": 0.72}, "frequency_below_which_heat_is_carried_cm-1": {"50%": 50, "90%": 189}, "percent_of_heat_by_frequency_cm-1": {"0 to 50": 50, "50 to 100": 21, "100 to 150": 14, "150 to 200": 6, "200 to 250": 3, "250 to 300": 3, "over 300": 3}, "percent_of_heat_by_branch": {"1": 30, "2": 20, "3": 16, "4": 2, "5": 2, "6": 2, "7 to 36": 28}, "modes_that_carry_the_most_heat": [{"branch": 3, "at": "q = (0, 0, 1/9)", "equivalent_wavevectors": 2, "frequency_cm-1": 43, "speed_km_per_s": 7.0, "lifetime_ps": 120, "percent_of_heat": 3.8}, {"branch": 1, "at": "q = (1/9, 1/5, 0)", "equivalent_wavevectors": 4, "frequency_cm-1": 21, "speed_km_per_s": 4.1, "lifetime_ps": 150, "percent_of_heat": 3.7}, {"branch": 1, "at": "q = (1/9, 0, 0)", "equivalent_wavevectors": 2, "frequency_cm-1": 16, "speed_km_per_s": 4.7, "lifetime_ps": 200, "percent_of_heat": 3.6}, {"branch": 3, "at": "q = (0, 1/5, 1/9)", "equivalent_wavevectors": 4, "frequency_cm-1": 48, "speed_km_per_s": 5.9, "lifetime_ps": 70, "percent_of_heat": 3.4}, {"branch": 2, "at": "q = (1/9, 1/5, −1/9)", "equivalent_wavevectors": 4, "frequency_cm-1": 30, "speed_km_per_s": 4.6, "lifetime_ps": 100, "percent_of_heat": 2.9}, {"branch": 1, "at": "q = (0, 1/5, 0)", "equivalent_wavevectors": 2, "frequency_cm-1": 11, "speed_km_per_s": 1.7, "lifetime_ps": 510, "percent_of_heat": 1.2}, {"branch": 1, "at": "q = (2/9, 1/5, −1/9)", "equivalent_wavevectors": 4, "frequency_cm-1": 31, "speed_km_per_s": 3.3, "lifetime_ps": 100, "percent_of_heat": 1.2}, {"branch": 3, "at": "q = (1/9, 0, −1/9)", "equivalent_wavevectors": 2, "frequency_cm-1": 38, "speed_km_per_s": 4.7, "lifetime_ps": 71, "percent_of_heat": 1.2}], "heat_capacity_weighted_anharmonic_linewidth_percent_of_frequency": 0.91, "cubic_forces_at_classical_thermal_displacements_percent_of_harmonic": 16, "four_phonon_percent_of_heat_carrying_phonons_scattering": 19, "tunnelling_percent_of_conductivity": 1}, "ground_state": {"method": "r²SCAN", "program": "dft", "energy_above_hull_meV_per_atom": 0, "magnetic_order": "none"}, "notes_on_the_results": {"notes": ["Its phonons live so long that scattering by electrons, which is left out, may well dominate. So the conductivity may be several times too high, and fall too fast with temperature.", "The direction of the lowest principal value lies along b.", "The conductivity would be 51% higher without four-phonon scattering, and unchanged in the relaxation-time approximation. The rise without four-phonon scattering is more than those collisions' share suggests, partly since it rests on modes with little other scattering, which are sampled coarsely.", "Our own correction for the longest sound waves, which phono3py's mesh samples poorly, gives 12% of the conductivity.", "By the fitted force constants, the lowest optical mode at Γ is 84 cm⁻¹, moving the atoms mostly along a, with 99% of its kinetic energy on Ag (99% on Ag2); and the lowest mode of the waves that double the cell, at q = (0, 0, 1/2), is 35 cm⁻¹, moving the atoms mostly along a, with 58% of its kinetic energy on Pt, 27% on O (19% on O2) and 15% on Mg. Under 40 cm⁻¹ the fit can be off by tens of cm⁻¹, and can hide a weak instability. A mode can be low because its atoms are heavy, so these shares needn't show which atom is held most loosely.", "A separate calculation of its harmonic spectrum, by frozen waves, found no imaginary mode at its own wavevectors.", "The remaining notes are on the crystal's structure and ground state.", "The ground state's Fermi level lies about 0.3 eV below a gap of about 2.1 eV, with 1 hole between them for every 12 atoms."]}, "run_times": {"this_property": ["Drawing of randomly displaced supercells: 2 s on 4 vCPUs (AMD EPYC).", "r²SCAN single point, 122 runs: from 14 s (36 atoms, 36 k-points) to 75 s (60 atoms, 60 k-points) on 16 vCPUs (AMD EPYC), summing to 55 min.", "phono3py and FourPhonon, phonon Boltzmann transport with three-phonon scattering and randomly sampled four-phonon processes, after a fit of force constants to given forces (12 atoms, 810 three-phonon q-points): 8.7 min on 16 vCPUs (AMD EPYC).", "Together these used 17 vCPU-hours."]}}